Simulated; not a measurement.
{"formula": "TiRhAu2", "space_group": "P4/nmm", "property": "plasma frequency and Fermi velocity", "method": {"name": "r²SCAN", "program": "The DFT code and BoltzTraP2 26.3.1", "known_error": "In our tests on 28 metals, its plasma frequencies missed the measured ones by 13% in the median and were mostly too high, most of all in the magnets Fe and FeSn, at 1.7 and 2.6 times the measured."}, "notes": ["BoltzTraP2 interpolated the bands from 160 irreducible k-points. The sums over the Fermi surface are at 300 K, without spin–orbit coupling. The plasma frequency is Drude's, unscreened. All electrons are taken to have one mean free path λ, which isn't calculated. Correlations that make electrons heavier are left out."], "values": {"plasma_frequency_eV": 4.15, "rms_fermi_velocity_1e5_m_per_s": 4.09, "resistivity_times_mean_free_path_1e-16_ohm_m2": 12.9, "lowest_plasma_frequency_eV": 4.05, "highest_plasma_frequency_eV": 4.34, "resistivity_times_mean_free_path_along_best_axis_1e-16_ohm_m2": 10.6, "resistivity_times_mean_free_path_along_worst_axis_1e-16_ohm_m2": 14.4}, "structure": {"origin_choice": 2, "cell": {"a": 4.027, "c": 7.879}, "sites": [["Ti", "2c", 0.25, 0.25, 0.2134], ["Rh", "2a", 0.75, 0.25, 0], ["Au", "2b", 0.75, 0.25, 0.5], ["Au", "2c", 0.25, 0.25, 0.7571]], "relaxed_in": "r²SCAN", "starting_structure": "a calculated one from the Alexandria database"}, "ground_state": {"method": "r²SCAN", "program": "dft", "energy_above_hull_meV_per_atom": 0, "magnetic_order": "none"}, "notes_on_the_results": {"notes": ["The plasma frequency is 4.05 eV in the ab plane and 4.34 along c, with a root mean square of 4.15. On their own k-mesh, these sums have 0.63 states per eV and atom at the Fermi level.", "The resistivity times λ is 14.4 × 10⁻¹⁶ Ω m² in the ab plane and 10.6 along c, with a harmonic mean of 12.9."]}, "run_times": {"this_property": ["r²SCAN single point with band energies, 2 runs (8 atoms, 384 k-points): 16 s (bands at 65 k-points) and 19 s (bands at 160 k-points) on 4 vCPUs (AMD EPYC).", "r²SCAN single point with band energies (8 atoms, 384 k-points, bands at 320 k-points): 13 s on 16 vCPUs (AMD EPYC).", "BoltzTraP2, band interpolation and Boltzmann transport, 2 runs (8 atoms, 6 bands): 6 s (65 irreducible k-points) and 7 s (160 irreducible k-points) on 4 vCPUs (AMD EPYC).", "Together these used 6.7 vCPU-minutes."]}}